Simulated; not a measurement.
{"formula": "MgZnTe2", "space_group": "P-4m2", "property": "point defect", "of": {"defect": "Mg vacancy"}, "method": {"name": "r²SCAN+rVV10 supercell at one k-point, searched from several starting structures in PBEsol, corrected for its size, and set against HSE06's band edges", "program": "VASP 6.6.1, with our DFT code for the band edges and the permittivity, and pydefect 0.10.1 for the correction", "known_error": "This sort of defect wasn't checked systematically, but donors' levels deeper than 0.1 eV were 0.4 eV from measured ones on average, and anion vacancies' 0.6 eV, and localised holes were up to 0.8 eV too deep; formation energies were 0.5 eV off for Schottky and Frenkel pairs, nearly all in halides, and a like calculation of neutral oxygen vacancies was 0.8 eV off."}, "notes": ["Charges from +4 to −2 were calculated, in a supercell of 48 atoms whose images lie 11.7 Å apart. There, at one mean-value k-point, away from Γ, VASP relaxed 31 defect structures with PBEsol, and then, with r²SCAN+rVV10, the best at each charge that the defect held. A relaxation stops, often at its first step in the second functional, once it is predicted to gain under 4 meV more in the first or 8 meV in the second, and that gain is counted. One that runs out of steps may have up to 50 meV left. The size correction (after Kumagai and Oba) uses a static permittivity of 8.6 to 8.8 by axis.", "The remaining notes are on the crystal's structure and ground state.", "The gap in r²SCAN+rVV10 is typically 20 to 30% too narrow, by our tests.", "With spin–orbit coupling a gap in r²SCAN+rVV10 is usually too narrow, so it needn't be nearer the real one than the gap without."], "caution": "Some of these results are doubtful; see the notes after them.", "structure": {"cell": {"a": 4.409, "c": 6.319}, "sites": [["Mg", "1a", 0, 0, 0], ["Zn", "1c", 0.5, 0.5, 0.5], ["Te", "2g", 0, 0.5, 0.2651]], "relaxed_in": "r²SCAN+rVV10", "starting_structure": "a calculated one, made by putting other elements into a structure from the Materials Project or the Crystallography Open Database and relaxing it with the learned potential PET-OMat"}, "values": {"host_band_gap_eV": 2.54, "stable_charges": [0, -1, -2], "further_charges_may_be_stable": true, "transition_levels": [{"charges": "0/-1", "above_valence_band_eV": null, "below_conduction_band_eV": null}, {"charges": "-1/-2", "above_valence_band_eV": 1.12, "below_conduction_band_eV": 1.42, "kind": "hole localised at the defect"}], "formation_energy_with_fermi_level_at_valence_band_top_eV": {"0": 2.12, "-1": 2.51, "-2": 3.63}, "formation_energy_with_fermi_level_in_mid_gap_eV": 1.08, "growth_for_these_energies": {"favours_the_defect": "most", "chemical_potentials_from_elements_at_0_K_eV": {"Mg": -1.97}, "in_equilibrium_with": ["the phases into which the crystal would decompose, in its place", "solid MgTe from the Materials Project", "solid MgTe₂ from the Materials Project"]}, "opposite_growth": {"chemical_potentials_from_elements_at_0_K_eV": {"Mg": -0.99}, "in_equilibrium_with": ["the phases into which the crystal would decompose, in its place", "elemental Zn", "solid MgTe from the Materials Project", "solid ZnTe from the Materials Project"], "adds_to_formation_energy_eV": 0.98}, "unpaired_electrons": {"0": 0, "-1": 1, "-2": 0}, "capture_of_a_carrier": {"charge_before": -1, "captures": "electron", "zero_phonon_line_eV": 1.42, "relaxation_energy_eV": 0.33, "mean_phonon_energy_meV": 19, "huang_rhys_factor": 17.3, "classical_barrier_to_nonradiative_capture_eV": 0.89, "emission_peak_if_radiative_eV": 1.09, "emission_width_at_300_K_eV": 0.32}}, "ground_state": {"method": "r²SCAN+rVV10", "program": "our DFT code", "energy_above_hull_meV_per_atom": 21, "magnetic_order": "none"}, "notes_on_the_results": {"notes": ["Aligned by the mean electrostatic potential, HSE06's valence-band top lies 0.27 eV below r²SCAN+rVV10's, and its conduction-band bottom 0.17 eV above r²SCAN+rVV10's, whose gap is 2.11 eV with the supercell's settings. These values leave out spin–orbit coupling, which narrows the ground state's gap by 0.26 eV. Unless it is said below, a deep level stays put while those edges move, so its depth changes by that edge's shift.", "The level (0/−1) isn't settled, since if the localised hole comes out too deep, it comes out too near the valence band. The crossing (0/−2) doesn't depend on that, and lies 0.76 eV above the valence-band top. At the level (−1/−2) the hole is localised on a single Te (one with 1 Mg and 2 Zn neighbours). Its energy is taken from the orbital that it empties, in the distorted cell with that orbital filled, since r²SCAN would spread it out, and moves with the valence-band top from r²SCAN to HSE06. It isn't clear whether one of its orbitals shifts with a band edge from r²SCAN to HSE06, which leaves its donor level (between 2.23 and 2.55 eV below the conduction-band bottom) unsettled.", "At a charge of −2, its 4 nearest Te (at first 2.77 Å away) move about 0.2 Å inwards. At a charge of 0, its 4 nearest Te (at first 2.77 Å away) move by 0.2 to 0.6 Å inwards, and two Te have formed a bond of 2.85 Å. At a charge of −1 the defect has the localised hole. 57% of its orbital is on one Te, with 13% on another Te nearby. The first Te's 2 bonds to Zn, of 2.60 Å, lengthen by 0.09 Å, and its bond to Mg, of 2.73 Å, lengthens by 0.11 Å. The Te moves 0.25 Å relative to those neighbours.", "These energies put the crystal 21 meV per atom above its competing phases of other formulas, which is within the functional's error, so it is taken as level with them, which narrows the chemical potentials' range or fixes them.", "At a charge of −1 the defect can capture an electron from the conduction-band bottom, which frees 1.42 eV. The atoms then move, by 4.9 amu^½ Å in mass-weighted distance, and give 0.33 eV to phonons, so the emission peaks at 1.09 eV. Of that relaxation, 0.07 eV is the correction for the cell's size, mostly for the ions' polarisation beyond it. The motion and its forces are only those within the cell. By the forces that set off that motion, the phonons' mean energy is 19 meV, and so the Huang–Rhys factor is 17. That makes the band 0.19 eV wide at half its height in the cold, and 0.32 eV at 300 K. The two states' parabolas cross 0.89 eV up, which is the classical barrier to capture without light. Any error in HSE06's gap passes into these energies. Stiff modes rule the phonons' mean energy, so the Huang–Rhys factor is a lower bound. In our tests in GaN, this method's emission peaks were 0.15 to 0.9 eV too low.", "At a charge of 0 or above, the vacancy's holes can bond the anions around it in many ways. So further starting structures brought those anions together, or moved one towards the empty site. The most promising new structures, if any, were also relaxed in r²SCAN+rVV10, and count where it finds them clearly lower. A still lower one isn't ruled out. At a charge of +1, r²SCAN+rVV10's own state would be stable. It is left out, since this method can't put a further hole's energy on the same footing as the trapped first one's, so the defect may well turn positive.", "These further numbers aren't settled. A state at a charge of +2 isn't counted, since this method can't put a further, loosely held hole on the same footing as the trapped first one. If it is counted, then by r²SCAN+rVV10's own states, at +4, +3, +2, +1, 0, −1 and −2, without the trapped one, (+2/0) lies 0.31 eV above the valence-band top.", "These numbers aren't settled, and are only for information. Counted from the valence-band top, the runs put the level (0/−1) at 0.39 eV.", "With the Fermi level less than 0.73 eV below the conduction-band bottom its energy is below zero, so it would form until it had pushed the Fermi level back.", "HSE06 often makes so wide a gap too narrow, by a few tenths of an eV or, in the widest, by over 2 eV, so levels may lie further from one edge or both than is given, and one just inside the true gap may be missed. The edges' error also passes into the formation energies of charged states, and of those with a shallow or localised carrier.", "The remaining notes are on the crystal's structure and ground state.", "Another structure of this formula, one from Alexandria in space group I-42d, lies 6 meV per atom below the crystal."]}, "run_times": {"this_property": ["Our DFT code, r²SCAN single point, 2 runs (4 atoms): 5 s (72 k-points) and 7 s (294 k-points) on 4 vCPUs (AMD EPYC).", "Our DFT code, r²SCAN single point with band energies, 2 runs (4 atoms, 72 k-points): 5 s (bands at 10 k-points) and 9 s (bands at 63 k-points) on 4 vCPUs (AMD EPYC).", "Our DFT code, HSE06 single point with band energies (4 atoms, 72 k-points, bands at 2 k-points): 29 s on 16 vCPUs (AMD EPYC).", "Our DFT code, r²SCAN single point with band energies (4 atoms, 245 k-points, bands at 4 k-points): 4 s on 4 vCPUs (Intel Xeon 6975P-C).", "Our DFT code, r²SCAN DFPT Γ-point phonons, permittivity and Born charges with their ground state (4 atoms, 108 k-points, 256-point k-mesh for the density and further k-points of its own for the field's response): 42 s on 4 vCPUs (Intel Xeon 6975P-C).", "pydefect, finite-size charge corrections, 40 runs: 2 to 5 s each on 4 vCPUs, summing to 1.8 min.", "Its runs, timed or not, include those on the perfect crystal, and any on an element, but not those behind its hull of competing phases."]}}